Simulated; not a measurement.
{"formula": "KSrSbS4", "space_group": "P2_1/m", "property": "electric field gradients and quadrupole couplings", "method": {"name": "r²SCAN+rVV10", "program": "dft", "known_error": "In our tests on 74 crystals, 83 quadrupole couplings of various elements lay typically 10% from the measured ones, and within 25% four times in five, though small ones can be far off."}, "notes": ["The gradients are for atoms at rest. Vzz is the tensor's principal value of largest size. A coupling is the size of eQVzz/h, for the isotope's tabulated quadrupole moment Q (Stone, IAEA, INDC(NDS)-0833, 2021). A site's number counts its element's sites in the structure's order.", "Spin–orbit coupling is left out, which can move the gradients at and beside Sb. In our tests it moved some heavy elements' by next to nothing, and Bi's in Bi₂Se₃ by over half.", "The remaining notes are on the crystal's structure and ground state.", "The gap in r²SCAN+rVV10 is typically 20 to 30% too narrow, by our tests."], "caution": "Some of these results are doubtful; see the notes after them.", "structure": {"cell": {"a": 7.032, "b": 6.906, "c": 8.589, "beta": 107.15}, "sites": [["K", "2e", 0.2388, 0.25, 0.4375], ["Sr", "2e", 0.2674, 0.25, 0.9414], ["Sb", "2e", 0.7211, 0.25, 0.8087], ["S", "2e", 0.9155, 0.25, 0.0813], ["S", "2e", 0.9183, 0.25, 0.6349], ["S", "4f", 0.4995, 0.0111, 0.236]], "relaxed_in": "r²SCAN+rVV10", "starting_structure": "a guess, made by putting other elements into a structure that a learned potential had relaxed, and scaling its cell"}, "values": {"sites": {"K": {"Vzz_1e21_V_per_m2": 0.65, "asymmetry": 0.2, "isotope": "39K", "quadrupole_coupling_size_MHz": 0.953, "highest_NQR_line_MHz": 0.48}, "Sr": {"Vzz_1e21_V_per_m2": -3.64, "asymmetry": 0.99, "isotope": "87Sr", "quadrupole_coupling_size_MHz": 26.8, "highest_NQR_line_MHz": 4.09}, "Sb": {"Vzz_1e21_V_per_m2": -2.81, "asymmetry": 0.45, "Vzz_axis": "at 29° to its shortest bond (to S)", "isotope": "121Sb", "quadrupole_coupling_size_MHz": 36.9, "highest_NQR_line_MHz": 10.7}, "S1": {"Vzz_1e21_V_per_m2": 18.1, "asymmetry": 0.03, "isotope": "33S", "quadrupole_coupling_size_MHz": 30.3, "highest_NQR_line_MHz": 15.2}, "S2": {"Vzz_1e21_V_per_m2": 19.5, "asymmetry": 0.01, "isotope": "33S", "quadrupole_coupling_size_MHz": 32.7, "highest_NQR_line_MHz": 16.3}, "S3": {"Vzz_1e21_V_per_m2": 18.4, "asymmetry": 0.04, "isotope": "33S", "quadrupole_coupling_size_MHz": 30.8, "highest_NQR_line_MHz": 15.4}}}, "ground_state": {"method": "r²SCAN+rVV10", "program": "dft", "energy_above_hull_meV_per_atom": 25, "magnetic_order": "none"}, "notes_on_the_results": {"notes": ["By Löwdin's projections, Sb's p orbital along the axis of Vzz holds 0.84 electrons, and the two across it 0.84 each on average. These counts move charge from anions to cations, so they compare only between sites with like neighbours, and to about 0.03 electron. In our tests an imbalance of under 0.2 electron followed the gradient poorly.", "Where the asymmetry is near 1, Vzz's sign and axis say little."]}, "run_times": {"this_property": ["r²SCAN+rVV10 single point with electric field gradients (14 atoms, 96 k-points): 4 s on 16 vCPUs (AMD EPYC).", "r²SCAN+rVV10 single point (14 atoms, 96 k-points): 19 s on 16 vCPUs (Intel Xeon).", "Together these used 6.1 vCPU-minutes."]}}